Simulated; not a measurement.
{"formula": "GeTe2", "space_group": "Ibam", "property": "orbital make-up of the electronic states", "method": {"name": "r²SCAN+rVV10, with Löwdin's projections of the states", "program": "our DFT code", "known_error": "In our tests on 61 crystals, our DFT code and VASP agreed within 0.05 eV on a centre and 1 point on a share nine times in ten, but another choice of orbitals often changes a share by 10 to 60% of itself, and typically moves a centre by 0.1 eV, or by 0.3 for an early metal's d and 0.7 for a metal's p."}, "notes": ["Our DFT code projects the states on free atoms' orbitals, made orthogonal by Löwdin's method, and our own script averages over energy, so counts and shares are approximate.", "A shell's centre is the mean energy of the middle 80% of its filled states, over all its element's atoms, and its marks are the means around their 10% and 90% points. Its count includes its share of the bonds, so a formally empty shell has one too.", "Energies are from the Fermi level, and states are counted down to −17 eV. A shell may have gaps between its marks, so its centre is a mean and needn't be a level. Weight in a distant band can pull a mark far out, and the centre too.", "Densities of states are of both spins, and are converged to about 5%, except beside narrow peaks and in dips. Those at the Fermi level are averaged over about 0.1 eV, so beside a steep edge they take in its tail.", "The rest of the states lies in shells that aren't named, such as most elements' outer s, or in no orbital, as between the atoms.", "These states are calculated without spin–orbit coupling, which would split Te 5p."], "values": {"filled_shells": {"Ge 4s": {"electrons_per_atom": 1.4, "centre_eV": -9.08, "lower_mark_eV": -13.0, "upper_mark_eV": -5.7}, "Ge 4p": {"electrons_per_atom": 2.4, "centre_eV": null, "lower_mark_eV": null, "upper_mark_eV": -1.7}, "Te 5s": {"electrons_per_atom": 1.8, "centre_eV": -10.57, "lower_mark_eV": -12.7, "upper_mark_eV": -5.7}, "Te 5p": {"electrons_per_atom": 4.2, "centre_eV": -2.14, "lower_mark_eV": -5.5, "upper_mark_eV": -0.4}}, "states_at_the_fermi_level_per_eV_per_atom": 0.13, "mean_states_per_eV_per_atom_in_ranges_from_the_fermi_level": {"−1.5 to 0 eV": 0.81, "−0.3 to 0 eV": 0.52, "0 to 0.3 eV": 0.057, "0 to 1.5 eV": 0.25}, "shares_at_the_fermi_level_percent": {"Te 5p": 92, "Ge 4s": 5, "Ge 4p": 2, "Te 5s": 1, "the rest": 1}, "states_at_the_fermi_level_per_eV_per_atom_of_its_element": {"Ge 4s": 0.018, "Ge 4p": 0.006, "Te 5s": 0.001, "Te 5p": 0.18}}, "structure": {"cell": {"a": 6.77, "b": 9.313, "c": 6.578}, "sites": [["Ge", "4a", 0, 0, 0.25], ["Te", "8j", 0.2285, 0.1397, 0]], "relaxed_in": "r²SCAN+rVV10", "starting_structure": "a calculated one from the Open Quantum Materials Database"}, "ground_state": {"method": "r²SCAN+rVV10", "program": "our DFT code", "energy_above_hull_meV_per_atom": 61, "magnetic_order": "none"}, "notes_on_the_results": {"notes": ["Part of Ge 4p lies far down, among the s bands, which pull its lower mark down to −11.3 eV, and can pull its centre too, which comes out at −4.63 eV, so neither is given as a value.", "Within 1.5 eV of the Fermi level the density of states, per eV and atom and averaged over about 0.1 eV, is highest (1.04) at −0.60 eV. Within 1.5 eV of the Fermi level it is lowest (0.048) at +0.20 eV.", "The remaining notes are on the crystal's structure and ground state.", "Another structure of this formula, one built by analogy with a form of GeSe₂, in space group I-42d, whose strongest bonds, judged by their lengths, form a three-dimensional network, lies 36 meV per atom below the crystal.", "Spin–orbit coupling takes the ground state's density of states at the Fermi level from 0.13 to 0.10 per eV per atom."]}, "run_times": {"this_property": ["Our DFT code, r²SCAN+rVV10 single point with density of states (6 atoms, 7×7×7 k-mesh, 12×12×12 k-mesh for the density of states): 26 s on 16 vCPUs (Intel Xeon)."]}}